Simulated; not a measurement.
{"film": "amorphous sp²-bonded BN", "guest": "Y", "method": "Plane-wave PAW DFT in our DFT code, at Γ, in fixed periodic cells with one added atom of the guest. Many starts were proposed by a learned potential, and r²SCAN found every structure here, with a cutoff of 330 eV, coarse grids and a held total spin. Energies are single points at those structures, with a free spin and the program's search for lower electronic states, in r²SCAN, r²SCAN+rVV10 and PBEsol at 570 eV, and in HSE06 and DD-PBE0 at 510 eV. (The cutoffs are smooth, and the program's warnings quote their upper ends, 10% higher.) Another method may prefer another site, spin or path than r²SCAN's. DD-PBE0 is PBE0 with 1/ε∞ of exact exchange, here 0.27. A full shell with a wide gap was tested for a magnetic state only in r²SCAN. There is no spin–orbit coupling, and no thermal or zero-point term. A cell's highest filled and lowest empty Kohn–Sham levels are given where they lie at the guest, shifted for its images, which can put them outside the gap.", "cells": "The film is modelled by 5 periodic cells, with no surface, which were chosen from 12 for a low energy and a wide gap. Each was built from chosen groups, with no dangling bond, by Wooten, Winer and Weaire's bond switching on our own rough springs, at a chosen 2.1 g/cm³, so its chemistry is assumed, and a deposited film has more defects. The learned potential PET-MAD-S 1.6 then relaxed each, with or without a brief anneal, and kept whichever of 20 or more local disturbances lowered it, and r²SCAN+rVV10 relaxed it to zero stress. This record uses 3 of them.", "check_against_measurements": "We found no measured energy of solution or charge level to check these against. Ten ions' bonds in silica, two silicate glasses and As₂Se₃ were a mean of 3.7% from those in X-ray absorption, and mostly too long, which missed our mark of 3%. The measured ions have compensating charges nearby, which these lack, and six are in a glass of another composition.", "known_errors": "Cells scatter by a median 0.14 eV, and in 10 trials another seed's first search moved the stablest energy by a mean of 0.15 eV (each about 6% of a typical one), and at worst by 0.65 eV. In cells four times as large, 9 energies at charge +1 moved by a mean of 0.02 eV (about 1%), 16 at +2 by 0.10 eV (2%), and 10 at higher charges by 0.25 eV (5%), and at worst by 0.53 eV. About a tenth of charged sites have a potential that is centred away from the guest, and can be further off. VASP's r²SCAN, at the same structures, differed from 21 energies of solution by a mean of 0.04 eV (1.5%). A search twice as hard found a site over 0.1 eV lower for 16 of 81 charges, and ended that much higher for 3. Real films have rarer and deeper sites, and other defects, than a few small cells do, and their density may differ.", "film_alone": {"atoms_in_a_cell": {"B": 66, "N": 66}, "density_g_per_cm3": 2.14, "r²SCAN_permittivity_at_Γ_as_a_median_of_three_cells": {"static": 5.74, "optical": 3.69}, "gap_at_Γ_eV": {"r²SCAN": 2.53, "r²SCAN+rVV10": 2.5, "PBEsol": 1.99, "HSE06": 3.39, "DD-PBE0": 4.33}, "flaws_summed_over_these_cells": {"B with 4 bonds": 2}}, "definitions": "An energy of solution is that of moving one atom from its own crystal (hcp Y, relaxed in each semilocal method on a dense mesh), or from the vacuum, to the lowest site found in a cell. Any electrons go to or from the middle of that method's gap. A real contact sets another Fermi level, and each eV higher adds the charge × 1 eV, so a negative energy needn't mean that the metal dissolves. A charge is the whole cell's, and needn't be the guest's oxidation state. Its images are corrected by Kumagai and Oba's scheme. Charges from 0 to +3 were tried. A learned potential relaxed over 100 starts in a cell, in its voids and its bonds, and at each charge r²SCAN relaxed the lowest few and some others. The guest replaces no atom, so a slow reaction with the film could end lower. A charge has values only if r²SCAN leaves no loose electron, hole or spin in the film in at least half of the cells, though the film's own bonds may take up or give a pair of electrons. A level under 0 or over the gap lies in a band. Two of the film's atoms count as bonded up to 0.33 Å over their covalent radii's sum, unless both are Si, Ge, B or P and they share two or more N, O or C neighbours. A bond is listed as broken or made only if their distance also changes by over 0.5 Å, and a metal's contacts with metals, Si or Ge aren't listed.", "stablest_charge_at_mid-gap": {"r²SCAN": "+1", "r²SCAN+rVV10": "+1", "PBEsol": "+1", "HSE06": "+1", "DD-PBE0": "+1"}, "its_mean_energy_of_solution_eV": {"from_its_crystal": {"r²SCAN": -2.25, "r²SCAN+rVV10": -2.46, "PBEsol": -2.36}, "from_the_free_atom": {"r²SCAN": -6.37, "r²SCAN+rVV10": -6.79, "PBEsol": -6.97, "HSE06": -6.34, "DD-PBE0": -6.38}}, "references'_moments_μB": {"the_free_atom": 1.0, "an_atom_of_its_crystal": {"r²SCAN": 0.7, "r²SCAN+rVV10": 0.6, "PBEsol": 0.0}}, "mean_charge_levels_over_the_valence_edge_eV": {"r²SCAN+rVV10": {"+3/+1": 0.35}, "PBEsol": {"+3/+1": 0.21}, "HSE06": {"+3/+1": 1.02}, "DD-PBE0": {"+3/+1": 1.51}}, "methods_agree_on": {"the_stablest_charge": true, "the_sign_from_its_crystal": true, "the_sign_from_the_free_atom": true}, "by_charge": {"+1": {"mean_from_its_crystal_eV": {"r²SCAN": -2.25, "r²SCAN+rVV10": -2.46, "PBEsol": -2.36}, "mean_from_the_free_atom_eV": {"r²SCAN": -6.37, "r²SCAN+rVV10": -6.79, "PBEsol": -6.97, "HSE06": -6.34, "DD-PBE0": -6.38}, "r²SCAN_lowest_sites": {"cell 1": {"charge_correction_in_that_eV": 0.51, "film's_bonds_changed": {"broken": {"B–N": 3}, "made": {"B–N": 4}}, "neighbours_Å": "N 2.45, N 2.48, N 2.52, B 2.57, B 2.84, N 2.87, N 2.92", "guest's_Bader_charge_e": 2.0, "cell's_moment_μB": 0, "highest_filled_level": {"over_the_film's_valence_edge_eV": -0.32, "share_on_the_guest": 0.21}}, "cell 2": {"from_its_crystal_eV": -2.13, "charge_correction_in_that_eV": 0.41, "film's_bonds_changed": {"broken": {"B–N": 3}, "made": {"B–B": 1, "B–N": 4}}, "neighbours_Å": "N 2.35, N 2.36, N 2.39, N 2.42, N 2.68, B 2.71", "guest's_Bader_charge_e": 2.15, "cell's_moment_μB": 0, "atoms_within_3.6_Å_of_the_guest_xyz": "N -2.32 -0.10 0.35; N -1.21 1.99 -0.38; N 0.53 -1.33 1.91; N -1.10 -1.63 -1.41; N 2.43 1.14 -0.14; B 2.37 0.24 -1.29; B -0.36 -2.70 -0.71; B -2.51 1.23 -0.31; B -0.57 2.68 0.84; B -2.55 -1.10 -0.85; N 2.42 -1.18 -1.11; B 1.67 2.36 -0.39; N 0.85 2.93 0.69; B -0.56 -1.30 -2.80; B 1.52 -1.98 -1.92; N 1.84 0.69 -2.50; B -0.30 -1.01 3.08; B 1.97 -1.45 2.15; N -0.59 -3.15 0.67; B -2.80 -0.06 1.80; B 0.18 -2.87 1.81; N 0.88 -1.45 -3.07; N 0.86 -3.14 -1.32; N -1.77 -0.87 2.99"}, "cell 3": {"charge_correction_in_that_eV": 0.49, "film's_bonds_changed": {"broken": {"B–N": 2}, "made": {"B–B": 1, "B–N": 2}}, "neighbours_Å": "N 2.18, N 2.38, N 2.48, N 2.55, N 2.92, B 2.94, N 3.00", "guest's_Bader_charge_e": 2.11, "cell's_moment_μB": 0, "atoms_within_3.6_Å_of_the_guest_xyz": "N 1.34 1.20 1.22; N -0.91 1.11 1.90; N -0.46 2.19 -1.06; N 2.43 0.25 -0.75; B 0.55 1.37 2.32; B 2.34 1.50 0.26; B 0.98 2.29 -1.47; N -2.68 -0.33 1.10; B -2.33 -1.69 0.60; N -1.04 0.48 -2.77; B -1.43 1.70 -2.07; B -1.95 0.12 2.34; B 2.20 0.48 -2.21; N 1.25 1.48 -2.63; N -1.52 -2.68 1.26; B -1.59 2.41 1.66; N -2.66 -2.01 -0.78; N 2.12 2.73 -0.63"}}}, "+3": {"mean_from_its_crystal_eV": {"r²SCAN+rVV10": -0.66, "PBEsol": -0.78}, "mean_from_the_free_atom_eV": {"r²SCAN+rVV10": -5.0, "PBEsol": -5.39, "HSE06": -4.98, "DD-PBE0": -5.06}, "r²SCAN_lowest_sites": {"cell 1": {"from_its_crystal_eV": -1.46, "charge_correction_in_that_eV": 2.38, "film's_bonds_changed": {"broken": {"B–N": 2}, "made": {"B–N": 3}}, "neighbours_Å": "N 2.24, N 2.28, N 2.42, N 2.48, N 2.64, N 2.76, N 2.76", "guest's_Bader_charge_e": 2.15, "cell's_moment_μB": 0, "atoms_within_3.6_Å_of_the_guest_xyz": "N -0.11 0.95 -2.03; N -1.02 -1.45 -1.43; N -0.80 2.28 -0.05; N -0.67 -2.21 0.89; B -0.15 2.21 -1.43; N 1.57 -1.34 -1.64; N -1.52 -0.26 2.29; N -2.71 0.54 0.15; B 0.25 -1.92 -2.09; B -1.22 -2.54 -0.45; B -2.26 2.00 0.10; B -1.43 -1.74 2.03; B -1.86 -0.75 -2.38; B -2.79 -0.03 1.48; B 2.42 -0.31 -2.50; B -0.33 0.67 -3.45; B 2.38 -2.29 1.35; N 2.85 -1.06 1.92"}, "cell 2": {"charge_correction_in_that_eV": 2.82, "film's_bonds_changed": {"broken": {"B–N": 1}, "made": {"B–N": 3}}, "neighbours_Å": "N 2.25, N 2.40, N 2.51, B 2.57, N 2.58, N 2.63, B 2.73, N 3.12", "guest's_Bader_charge_e": 2.12, "cell's_moment_μB": 0, "lowest_empty_level": {"over_the_film's_valence_edge_eV": 0.66, "share_on_the_guest": 0.48}}, "cell 3": {"charge_correction_in_that_eV": 2.67, "film's_bonds_changed": {"broken": {"B–N": 4}, "made": {"B–N": 7}}, "neighbours_Å": "N 2.17, N 2.40, N 2.46, N 2.48, N 2.86, N 2.88", "guest's_Bader_charge_e": 2.11, "cell's_moment_μB": 0, "atoms_within_3.6_Å_of_the_guest_xyz": "N 1.27 1.23 1.25; N -0.48 2.13 -1.00; N -1.04 1.15 1.91; N 2.38 0.16 -0.67; B 0.45 1.34 2.34; B 2.31 1.47 0.31; B -1.76 -0.12 2.15; B 0.97 2.22 -1.44; N -2.62 -0.52 1.01; N -1.04 0.43 -2.66; B -1.48 1.65 -2.00; B 2.18 0.36 -2.15; N 1.25 1.38 -2.58; B -2.50 -1.91 0.56; B -1.72 2.42 1.68; N -1.31 -1.12 2.99; N 2.12 2.67 -0.61; B -0.87 3.44 -0.44; B 0.11 1.00 -3.45; B -3.57 0.39 0.24"}}}}, "charges_with_no_value": {"0": "In r²SCAN much of the spin lies in the film, away from the guest, in most or all of the cells.", "+2": "In r²SCAN much of the spin lies in the film, away from the guest, in most or all of the cells."}, "doubts": ["Some of these results are doubtful; see the notes after them."], "notes_on_the_results": {"doubts": ["At charge +1 in cell 2, the film ends 2.55 eV lower in r²SCAN once the guest is taken out again, and that gain isn't counted.", "At charge +1 in cell 3, a site that was lower only by the film's own settling was passed over.", "At charge +1 in cell 3, the film ends 1.39 eV lower in r²SCAN once the guest is taken out again, and that gain isn't counted.", "At charge +3 in cell 2, the film ends 2.75 eV lower in r²SCAN once the guest is taken out again, and that gain isn't counted.", "At charge +3 in cell 3, the film ends 2.87 eV lower in r²SCAN once the guest is taken out again, and that gain isn't counted."]}, "run_times": ["the guest's starting places, by geometry alone, 3 runs: 23 to 24 s each on 4 vCPUs (Intel Xeon).", "relaxations with a learned potential, and not DFT, 24 runs (133 atoms): 8 to 42 s each on one shared H100.", "relaxations at each charge, in r²SCAN at the searches' cutoff, in our DFT code, 3 runs (133 atoms): 2,249 to 2,911 s each on 16 vCPUs (Intel Xeon 6975P-C).", "single points in r²SCAN, then r²SCAN+rVV10, then PBEsol, with the search for lower states, in our DFT code, 9 runs (132 to 133 atoms): 33 to 201 s each on 8 vCPUs (AMD EPYC, AMD EPYC 9755).", "single points in HSE06, then DD-PBE0, with the search for lower states, in our DFT code, 3 runs (132 atoms): 12 to 15 s each on one H200.", "relaxations at each charge, in r²SCAN at the searches' cutoff, in our DFT code, 3 runs (133 atoms): 297 to 400 s each on 4 vCPUs (AMD EPYC 9755).", "relaxations of the film with the guest taken out, in r²SCAN at the searches' cutoff, in our DFT code, 7 runs (132 atoms): 88 to 420 s each on 4 vCPUs (AMD EPYC 9755).", "single points in r²SCAN, with the search for lower states, in our DFT code, 7 runs (132 atoms): 32 to 99 s each on 8 vCPUs (AMD EPYC 9755).", "single points in HSE06, then DD-PBE0, with the search for lower states, in our DFT code, 6 runs (133 atoms): 13 to 26 s each on one H100.", "the free atom in r²SCAN, in our DFT code (1 atoms): 145 s on 8 vCPUs (AMD EPYC).", "the free atom in r²SCAN+rVV10, in our DFT code (1 atoms): 207 s on 8 vCPUs (AMD EPYC).", "the free atom in PBEsol, in our DFT code (1 atoms): 84 s on 8 vCPUs (AMD EPYC).", "the free atom in HSE06, in our DFT code (1 atoms): 171 s on 8 vCPUs (AMD EPYC).", "the free atom in DD-PBE0, in our DFT code (1 atoms): 225 s on 8 vCPUs (Intel Xeon).", "the guest's own crystal, relaxed in r²SCAN, in our DFT code (2 atoms): 64 s on 8 vCPUs (AMD EPYC).", "the guest's own crystal, relaxed in r²SCAN+rVV10, in our DFT code (2 atoms): 63 s on 8 vCPUs (AMD EPYC).", "the guest's own crystal, relaxed in PBEsol, in our DFT code (2 atoms): 26 s on 8 vCPUs (AMD EPYC)."]}